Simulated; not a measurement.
{"formula": "CaIn2F8", "space_group": "C2/m", "property": "elastic stiffness", "method": {"name": "r²SCAN, from the stresses under strains of about 1% with the atoms relaxed, at 0 K", "program": "dft", "known_error": "In our tests of r²SCAN on semiconductors and insulators without moments, the bulk modulus was typically 6% from the measured one (167 crystals), and the shear modulus 4%, mostly too high (57)."}, "notes": ["The constants are the independent ones, in Voigt's notation, with x along a and y in the plane of a and b.", "The first three moduli are a polycrystal's, as Hill's means of Reuss's and Voigt's bounds, and they give the sound speeds and the Debye temperature. The hydrostatic bulk modulus is a single crystal's, in the limit of zero pressure. The minimum conductivity is Cahill's estimate of what vibrations alone would carry in the same solid fully disordered, at high temperature, and isn't the crystal's.", "An elastically stable crystal can still have unstable vibrations.", "The remaining notes are on the crystal's structure and ground state.", "The gap of a halide in r²SCAN is typically 25 to 35% too narrow, by our tests."], "caution": "Some of these results are doubtful; see the notes after them.", "values": {"bulk_modulus_GPa": 68.4, "shear_modulus_GPa": 26.6, "young_modulus_GPa": 70.6, "poisson_ratio": 0.33, "elastically_stable": true, "elastic_constants_GPa": {"C11": 138, "C12": 47.6, "C13": 60.7, "C22": 160, "C23": 35.5, "C33": 76.7, "C44": 17.8, "C55": 44.5, "C66": 26.0, "C15": -28.6, "C25": 13.1, "C35": 11.2, "C46": 7.8}, "density_g_per_cm3": 4.39, "hydrostatic_bulk_modulus_GPa": 63.3, "bulk_modulus_bounds_GPa": [63.3, 73.6], "shear_modulus_bounds_GPa": [20.1, 33.0], "universal_anisotropy_index": 3.4, "bulk_over_shear_modulus": 2.57, "young_moduli_along_x_y_z_GPa": [52.2, 130, 35.3], "linear_compressibilities_along_x_y_z_per_TPa": [-0.46, 4.06, 12.2], "longitudinal_sound_speed_km_per_s": 4.86, "transverse_sound_speed_km_per_s": 2.46, "mean_sound_speed_km_per_s": 2.76, "debye_temperature_K": 337, "minimum_lattice_thermal_conductivity_W_per_m_K": 0.92}, "structure": {"cell": {"a": 8.886, "b": 6.689, "c": 5.512, "beta": 103.21}, "sites": [["Ca", "2a", 0, 0, 0], ["In", "4i", 0.3192, 0, 0.5561], ["F", "4i", 0.1883, 0, 0.811], ["F", "4i", 0.438, 0, 0.2683], ["F", "8j", 0.1433, 0.1921, 0.3206]], "relaxed_in": "r²SCAN", "starting_structure": "a calculated one from the Alexandria database"}, "ground_state": {"method": "r²SCAN", "program": "dft", "energy_above_hull_meV_per_atom": 33, "magnetic_order": "none"}, "notes_on_the_results": {"notes": ["The crystal is so anisotropic that its polycrystal's shear modulus, and what follows from that, is only a rough guide."]}, "run_times": {"this_property": ["r²SCAN relaxation in a fixed cell for the elastic constants, 9 runs (11 atoms, 147 k-points): from 7 s (1 step) to 16 s (5 steps) on 16 vCPUs (AMD EPYC), summing to 1.9 min."]}}